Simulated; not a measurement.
{"formula": "Sr3V0.75Ti1.25O7", "space_group": "I4/mmm", "property": "random alloy", "of": {"alloy": "Sr3(V1-xTix)2O7", "x": 0.625}, "method": {"name": "r²SCAN+U (U = 1.4 eV on Ti and 1 eV on V) on a special quasirandom cell of 96 atoms, at 0 K and without the entropy of mixing; the gap is HSE06's without spin–orbit coupling, from that cell's highest filled level to its lowest empty one", "program": "The DFT code, and icet 4.0 for the arrangement", "known_error": "In our tests on seven magnetic oxides of Ti or V, HSE06's gap was 0.9 to 2.2 eV wider than the measured one."}, "notes": ["The gap is that of one small arrangement, whose outermost levels may lie on a few atoms, so it can differ in a larger cell.", "In our tests two codes' mixing energies differed by up to 1.3 meV per atom, which here would be 0.03 eV in the interaction parameter.", "HSE06 can hold up the moments of an open d shell, and open a false gap in a compound that is really a metal, or make a real gap far too wide.", "r²SCAN+U can choose the wrong magnetic order for an end member, or give one to a crystal that really has none.", "The distances are means over each shared site's 6 nearest atoms.", "The formation energy is relative to fcc Sr (ferromagnetic in r²SCAN, unlike the real metal; the moments lower that metal by about 8 meV per Sr atom), Ti's fitted energy, V's fitted energy and O₂'s fitted energy."], "caution": "Some of these results are doubtful; see the notes after them.", "values": {"band_gap_eV": 2.45, "mixing_energy_meV_per_atom": -3.7, "interaction_parameter_eV_per_shared_site": -0.095, "formation_energy_eV_per_atom": -3.254, "net_spin_moment_μB_per_atom": null, "mean_sizes_of_spin_moments_in_atomic_spheres_μB": {"V": 0.75}, "density_g_per_cm3": 5.11, "volume_Å3_per_atom": 12.81, "volume_above_vegards_law_percent": 0.0, "mean_nearest_neighbour_distances_Å": {"V–O": 1.94, "Ti–O": 1.96}}, "structure": {"cell": {"a": 3.909, "c": 20.131}, "sites": [["Sr", "2a", 0, 0, 0], ["Sr", "4e", 0, 0, 0.1829], [{"V": 0.375, "Ti": 0.625}, "4e", 0, 0, 0.4024], ["O", "2b", 0, 0, 0.5], ["O", "4e", 0, 0, 0.307], ["O", "8g", 0, 0.5, 0.0958]], "relaxed_in": "r²SCAN+U", "starting_structure": "one between the relaxed Sr3V2O7 and Sr3Ti2O7, both begun in the structure of Sr3V2O7, which is a measured one from the Crystallography Open Database"}, "ground_state": {"method": "r²SCAN+U", "program": "dft", "energy_above_hull_meV_per_atom": 0}, "notes_on_the_results": {"notes": ["Those differ slightly, which adds to the error of any difference between the runs, and can by itself fail a check.", "Among measured and predicted phases the hull is of Sr3Ti2O7 (I4/mmm), Sr16V12O39 (P1), Sr2TiO4 (I4/mmm) and Sr3V2O8 (R-3m), and lies 4 meV per atom below the end members in this structure, from which the mixing energy is taken.", "The cell's spins were started in the antiferromagnetic order that was found for Sr3V2O7, with its ions' orbitals filled as in the end members. No other start was tried, so a lower state may exist, and a real alloy's spins may be disordered. The mixing energy is taken from each end member's own lowest state, which for Sr3Ti2O7 has no moments.", "The cell's net moment of 0.02 μB per atom doesn't count as a value, since it depends on how this one arrangement shares the atoms between the two directions of spin.", "A U can give moments to a compound with one d electron that really has none, as it does the metal SrVO₃, and VO₂, whose ions really pair. An end member here has similarly small moments, so the alloy's values may share that doubt.", "The structure is the supercell's average, in Sr3V2O7's symmetry, and the atoms lie up to 0.10 Å from its sites. A learned potential took the relaxation's first steps, and DFT finished it."]}, "run_times": {"this_property": ["The learned potential PET-OMat, first guess at the structure, which DFT may not use (12 atoms): 11 s on 4 vCPUs (AMD EPYC).", "r²SCAN+U single point, 20 runs: from 7 s (12 atoms, 243 k-points, light settings) to 2.6 min (24 atoms, 160 k-points, spin-polarised) on 4 vCPUs, summing to 13 min.", "r²SCAN+U single point, 3 runs (24 atoms, 100 k-points, spin-polarised, light settings): 7 to 10 s each on 16 vCPUs (AMD EPYC), summing to 25 s.", "r²SCAN+U search for the lowest filling of the orbitals, 5 runs (spin-polarised, light settings): from 14 s to 29 min (both of those: 24 atoms, 15 k-points) on 4 vCPUs, summing to 53 min.", "r²SCAN+U relaxation, 2 runs (spin-polarised): 48 s (12 atoms, 256 k-points, 14 steps) and 75 s (24 atoms, 64 k-points, 7 steps) on 4 vCPUs.", "r²SCAN+U relaxation, 5 runs (24 atoms, spin-polarised): from 24 s (64 k-points, 3 steps) to 91 s (128 k-points, 2 steps) on 16 vCPUs, summing to 4.8 min.", "r²SCAN+U single point, 2 runs (spin-polarised): 46 s (12 atoms, 243 k-points, light settings) and 56 s (24 atoms, 36 k-points) on 4 vCPUs (Intel Xeon).", "r²SCAN+U single point (24 atoms, 100 k-points, spin-polarised, light settings): 18 s on 16 vCPUs (AMD EPYC).", "r²SCAN+U single point with band energies, 2 runs (24 atoms, 189 k-points, spin-polarised): 38 s (bands at 12 k-points) and 97 s (bands at 100 k-points) on 4 vCPUs (Intel Xeon 6975P-C).", "The learned potential PET-MAD, first guess at the structure, which DFT may not use (12 atoms): 14 s on 4 vCPUs (AMD EPYC).", "r²SCAN+U single point, 2 runs (12 atoms): 8 s (64 k-points, spin-polarised) and 10 s (256 k-points) on 4 vCPUs (AMD EPYC).", "r²SCAN+U single point (96 atoms, 48 k-points, spin-polarised): 11 min on 16 vCPUs (AMD EPYC).", "r²SCAN+U relaxation (12 atoms, 64 k-points, 5 steps): 10 s on 4 vCPUs (AMD EPYC).", "r²SCAN+U relaxation (96 atoms, 18 k-points, spin-polarised, 6 steps): 7.9 min on 16 vCPUs (AMD EPYC).", "r²SCAN+U single point with band energies, 2 runs (12 atoms, 256 k-points): 12 s (bands at 20 k-points) and 13 s (bands at 56 k-points) on 4 vCPUs (AMD EPYC).", "r²SCAN+U single point with band energies, 2 runs (96 atoms, 48 k-points, spin-polarised): 13 min (bands at 37 k-points) and 20 min (bands at 106 k-points) on 16 vCPUs (AMD EPYC).", "The learned potential PET-OMat, relaxations of the shaken end members, with the choice of their supercell (96 atoms): 1.8 min on 4 vCPUs (AMD EPYC).", "icet and the learned potential PET-OMat, search for a special quasirandom structure, and its relaxation to start DFT from (96 atoms): 1.9 min on 4 vCPUs (AMD EPYC).", "HSE06 single point with band energies (96 atoms, 8 k-points, bands at 1 k-point, spin-polarised): 6.2 h on 32 vCPUs (AMD EPYC).", "PBEsol+U single point, 2 runs (96 atoms, 4 k-points, spin-polarised): 34 to 35 s each on 16 vCPUs (AMD EPYC).", "PBEsol+U search for the lowest filling of the orbitals (96 atoms, 4 k-points, spin-polarised, light settings): 28 min on 16 vCPUs (AMD EPYC).", "HSE06 single point with band energies (96 atoms, 8 k-points, bands at 1 k-point, spin-polarised): 5.9 min on 32 vCPUs (AMD EPYC).", "Together these used 228 vCPU-hours.", "Its runs, timed or not, include those on its pure end members."]}}